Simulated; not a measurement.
{"formula": "In2O3", "crystal": "In2O3", "space_group": "Ia-3", "property": "how much a point defect lowers the lattice thermal conductivity", "of": {"defect": "a vacancy on In's site", "site": "8a (0, 0, 0)", "charge": -3, "unpaired_electrons": 0, "masses_amu": {"In": 114.8}, "1e20_per_cm3_as_percent_of_the_atoms": 0.13}, "series": ["Defects on In's site in In2O3, at a charge of −3, as scatterers of heat", "A vacancy on In's site in In2O3, at 8a (0, 0, 0), at each charge, as a scatterer of heat", "A vacancy on In's site in different crystals, at a charge of −3, as a scatterer of heat"], "method": {"programs": "VASP 6.6.1 for the forces, phono3py 4.13 for three-phonon scattering and the Boltzmann equation, FourPhonon 1.3 for four-phonon scattering, and our own scripts for the sum over the three lowest branches, isotope scattering (by Tamura's formula), relaxations, force constants and T-matrix", "steps": ["The defect was relaxed in r²SCAN from only 3 starting structures, which ended within 0.01 eV of each other, and the lowest was kept, so a lower structure may have been missed. Its charge and spin were chosen to give a closed shell, and we haven't checked that this charge is the stable one at any Fermi level.", "It was relaxed in r²SCAN in supercells of 80 and 160 sites, and from r²SCAN's structure in HSE06 and in PBEsol in 80, each at that method's own lattice constants, in a uniform background charge. Its distances and stretching constants are given for the large supercell in r²SCAN, and for the small one in the other two.", "In each of those, force constants were calculated for the first neighbours of the vacant site, and for any far-moved or spin-bearing atoms and their neighbours, by moves of ±0.02 Å, with symmetry used for equivalent atoms. In r²SCAN's small supercell that was done for the nearest 12 atoms, out to about the second neighbours, and every method takes the outer ones' part from there. HSE06 and PBEsol take the change from the small supercell to the large one from r²SCAN. Further out, to about 9 Å, the change in the force constants comes from the defect's strain and the pure crystal's third-order constants.", "Each phonon's rate of scattering is the T-matrix's, which holds to all orders for one defect in an endless crystal (after Mingo and others, 2010). It's averaged over the defect's orientations, multiplied by the concentration, and added to the phonon's other rates. A rate that is given for a frequency is a weighted mean over the phonons within about 12% of it, each scaled to it as the fourth power (or within about 20% and as the square, for the pure crystal's). So near a sharp resonance it can be far from the rate at that very frequency. Mass and bonds interfere, so their separate parts don't add up to the whole. A resonance here is a frequency at which one scattering channel's phase shift rises through an odd multiple of π/2, where that channel scatters as strongly as it can. It may be sharp or very broad, and is counted only if the shift goes on by at least 0.1π before it falls back. The shifts are found with the crystal's spectrum smoothed over about 0.2% of its highest frequency, so a resonance that needs a sharper feature of that spectrum, such as a flat band's edge, isn't counted. In 200 tests on coarser grids of frequencies and wavevectors, 96% gave the same result within 3%. In the others the lowest resonance moved by up to 60%, or was found on only one grid.", "The pure crystal was relaxed in each method, at 0 K and with no thermal expansion. HSE06's was relaxed in r²SCAN with the hybrid's change in the forces and stress added, as found in a supercell of 80 atoms.", "Its harmonic force constants come from moving each atom by ±0.02 Å, in r²SCAN in a supercell of 160 atoms. HSE06's and PBEsol's are those, plus the method's own difference from r²SCAN in 80 atoms. Each supercell has one k-point, away from Γ, and a cutoff of 420 eV. The dipoles' long-range part has VASP's Born charges in PBEsol, and the electronic permittivity in r²SCAN from our DFT code. It's multiplied by 1.06 in HSE06 and 0.88 in PBEsol, as fitted to their distant force constants.", "Its third- and fourth-order constants were fitted to the forces in small, randomly shaken supercells, in r²SCAN and in PBEsol. HSE06 has no fit of its own. It takes r²SCAN's, with the third order multiplied by 1.03, the ratio of the two methods' cubic forces in one shaken supercell.", "The conductivity is the lattice's alone, with three-phonon, four-phonon and natural isotope scattering, and is a mean over directions unless one is named. Relaxation times were summed over a mesh of 343 wavevectors, except in the three lowest branches, which our own script summed over 6,000 distinct ones that crowd towards Γ. There the three- and four-phonon rates are interpolated, with the three-phonon ones near Γ calculated on meshes two and four times as fine. For longer waves than were calculated, both are taken to fall as the square of the frequency. What the full solution of the Boltzmann equation adds to the relaxation times' result was taken from a mesh of 125 wavevectors, and the tunnelling between branches was added."], "known_error": "This method missed our pass mark against measurements at 300 K. For 11 impurities that give few free carriers, r²SCAN's added thermal resistivity is typically off by a factor of 1.6, either way, where the mark was 1.5. The worst three are off by 2.5 to 3, and the conductivity itself typically by 22%. Of 21 pairs of their samples that differ clearly, 15 are in the right order. A twelfth impurity gave no result. No oxide is in that check. It's much worse for dopants that give free carriers. For five in Si, 3C-SiC and GaN, the measured added resistivity is typically four times r²SCAN's, and can be far more, probably because the carriers' own scattering is left out. So these values aren't those of a crystal with that many free carriers. The change in the force constants is cut off beyond the nearest atoms, in every method alike. Against r²SCAN's own forces for a frozen sound wave, on ten dopants, that put the bonds' part of the scattering off by about 10% in the middle of the acoustic band, and by a typical factor of 1.5 (2.7 at worst) at the lowest frequencies tested, either way. Against published calculations of 12 defects, r²SCAN's added resistivity is within 40% for nine. For three shallow dopants it's about two to four times smaller than theirs, which we haven't explained."}, "results": {"r²SCAN": {"mean_conductivity_at_300_K_without_free_carriers_W_per_m_K": {"pure": 12.9, "1e17 per cm³": 12.9, "1e18 per cm³": 12.8, "1e19 per cm³": 12.1, "1e20 per cm³": 8.79, "1e21 per cm³": 4.03}, "defects_per_cm3_that_lower_it_by": {"a tenth": 1.9e+19, "half": 2.8e+20}, "with_1e20_defects_per_cm3": {"fall_at_300_K_percent": 32, "added_thermal_resistivity_at_300_K_m_K_per_kW": 36, "other_conductivities_W_per_m_K": {"at 200 K": {"pure": 22.4, "with_defects": 12.4}, "at 400 K": {"pure": 9.29, "with_defects": 7.01}, "at 600 K": {"pure": 6.12, "with_defects": 5.11}, "with boundaries that limit free paths to 20 nm, at 300 K": {"pure": 3.85, "with_defects": 3.14}, "with boundaries that limit free paths to 100 nm, at 300 K": {"pure": 6.41, "with_defects": 4.62}, "with boundaries that limit free paths to 1000 nm, at 300 K": {"pure": 10.1, "with_defects": 6.73}}, "below_which_half_of_the_heat_is_carried_by_relaxation_times_at_300_K": {"frequency_THz": {"pure": 1.6}, "free_path_nm": {"pure": 140}}, "mean_scattering_rates_of_phonons_at_300_K_per_ns": {"0.5 THz": {"by_the_defects": 0.27, "in_the_pure_crystal": 4.0}, "1 THz": {"by_the_defects": 4.5, "in_the_pure_crystal": 14}, "1.5 THz": {"by_the_defects": 25, "in_the_pure_crystal": 30}, "2 THz": {"by_the_defects": 61, "in_the_pure_crystal": 52}, "3 THz": {"by_the_defects": 97, "in_the_pure_crystal": 110}, "4 THz": {"by_the_defects": 100, "in_the_pure_crystal": 190}}}, "lowest_resonance": {"frequency_THz": 3.9}, "the_neighbours_of_the_empty_site": [{"to": "6 O", "distance_Å": 2.47}], "In's_neighbours_in_the_pure_crystal": [{"to": "6 O", "distance_Å": 2.19, "stretching_constant_eV_per_Å2": 4.3}]}, "HSE06": {"mean_conductivity_at_300_K_without_free_carriers_W_per_m_K": {"pure": 12.3, "1e17 per cm³": 12.3, "1e18 per cm³": 12.2, "1e19 per cm³": 11.7, "1e20 per cm³": 8.75, "1e21 per cm³": 4.13}, "defects_per_cm3_that_lower_it_by": {"a tenth": 2.2e+19, "half": 3.4e+20}, "with_1e20_defects_per_cm3": {"fall_at_300_K_percent": 29, "added_thermal_resistivity_at_300_K_m_K_per_kW": 33, "other_conductivities_W_per_m_K": {"at 200 K": {"pure": 21.1, "with_defects": 12.4}, "at 400 K": {"pure": 8.93, "with_defects": 6.96}, "at 600 K": {"pure": 5.99, "with_defects": 5.1}, "with boundaries that limit free paths to 20 nm, at 300 K": {"pure": 3.85, "with_defects": 3.18}, "with boundaries that limit free paths to 100 nm, at 300 K": {"pure": 6.29, "with_defects": 4.67}, "with boundaries that limit free paths to 1000 nm, at 300 K": {"pure": 9.77, "with_defects": 6.78}}, "below_which_half_of_the_heat_is_carried_by_relaxation_times_at_300_K": {"frequency_THz": {"pure": 1.6}, "free_path_nm": {"pure": 130}}, "mean_scattering_rates_of_phonons_at_300_K_per_ns": {"0.5 THz": {"by_the_defects": 0.23, "in_the_pure_crystal": 4.2}, "1 THz": {"by_the_defects": 3.7, "in_the_pure_crystal": 14}, "1.5 THz": {"by_the_defects": 20, "in_the_pure_crystal": 32}, "2 THz": {"by_the_defects": 55, "in_the_pure_crystal": 55}, "3 THz": {"by_the_defects": 94, "in_the_pure_crystal": 120}, "4 THz": {"by_the_defects": 110, "in_the_pure_crystal": 210}}}, "lowest_resonance": {"frequency_THz": 4.0}, "the_neighbours_of_the_empty_site": [{"to": "6 O", "distance_Å": 2.47}], "In's_neighbours_in_the_pure_crystal": [{"to": "6 O", "distance_Å": 2.18, "stretching_constant_eV_per_Å2": 4.2}]}, "PBEsol": {"mean_conductivity_at_300_K_without_free_carriers_W_per_m_K": {"pure": 12.2, "1e17 per cm³": 12.2, "1e18 per cm³": 12.1, "1e19 per cm³": 11.5, "1e20 per cm³": 8.31, "1e21 per cm³": 3.83}, "defects_per_cm3_that_lower_it_by": {"a tenth": 1.9e+19, "half": 2.8e+20}, "with_1e20_defects_per_cm3": {"fall_at_300_K_percent": 32, "added_thermal_resistivity_at_300_K_m_K_per_kW": 38, "other_conductivities_W_per_m_K": {"at 200 K": {"pure": 21.1, "with_defects": 11.7}, "at 400 K": {"pure": 8.81, "with_defects": 6.62}, "at 600 K": {"pure": 5.85, "with_defects": 4.86}, "with boundaries that limit free paths to 20 nm, at 300 K": {"pure": 3.67, "with_defects": 2.98}, "with boundaries that limit free paths to 100 nm, at 300 K": {"pure": 6.1, "with_defects": 4.37}, "with boundaries that limit free paths to 1000 nm, at 300 K": {"pure": 9.62, "with_defects": 6.36}}, "below_which_half_of_the_heat_is_carried_by_relaxation_times_at_300_K": {"frequency_THz": {"pure": 1.5}, "free_path_nm": {"pure": 130}}, "mean_scattering_rates_of_phonons_at_300_K_per_ns": {"0.5 THz": {"by_the_defects": 0.29, "in_the_pure_crystal": 4.2}, "1 THz": {"by_the_defects": 5.0, "in_the_pure_crystal": 14}, "1.5 THz": {"by_the_defects": 28, "in_the_pure_crystal": 31}, "2 THz": {"by_the_defects": 64, "in_the_pure_crystal": 56}, "3 THz": {"by_the_defects": 100, "in_the_pure_crystal": 120}, "4 THz": {"by_the_defects": 100, "in_the_pure_crystal": 190}}}, "lowest_resonance": {"frequency_THz": 3.7}, "the_neighbours_of_the_empty_site": [{"to": "6 O", "distance_Å": 2.44}], "In's_neighbours_in_the_pure_crystal": [{"to": "6 O", "distance_Å": 2.19, "stretching_constant_eV_per_Å2": 4.2}]}}, "agreement": "At 300 K, 1e20 of these defects per cm³ lower the mean conductivity by 32% in r²SCAN, 29% in HSE06 and 32% in PBEsol. So the methods agree closely on the added resistivity, whose largest value is 1.16 times the smallest. The lowest resonance is at 3.9 THz in r²SCAN, 4.0 THz in HSE06 and 3.7 THz in PBEsol.", "structure": {"host": {"cell_in_Å": {"r²SCAN": {"a": 10.176}, "HSE06": {"a": 10.151}, "PBEsol": {"a": 10.17}}, "sites_in_r²SCAN": [["In", "8a", 0.0, 0.0, 0.0], ["In", "24d", 0.2838, 0.0, 0.25], ["O", "48e", 0.0954, 0.1402, 0.6321]], "starting_structure": "a measured one from the Crystallography Open Database"}, "nearby_atoms_in_r²SCAN_in_Å_from_the_empty_site_with_x_along_a_and_y_in_the_plane_of_a_and_b": [["O", 1.16, -1.61, -1.47], ["O", -1.47, 1.16, -1.61], ["O", -1.61, -1.47, 1.16], ["O", -1.16, 1.61, 1.47], ["O", 1.47, -1.16, 1.61], ["O", 1.61, 1.47, -1.16], ["In", 2.16, -0.03, -2.5], ["In", -2.16, 0.03, 2.5], ["In", -2.5, 2.16, -0.03], ["In", 2.5, -2.16, 0.03], ["In", -0.03, -2.5, 2.16], ["In", 0.03, 2.5, -2.16]]}, "notes": {"on all the methods": ["These values are for this defect alone, spread at random, with no clusters or precipitates. The higher concentrations may be far more than the crystal can dissolve.", "A charged defect comes with free carriers or with other defects that balance its charge, and their own scattering is left out, as is any heat that carriers conduct. For a shallow dopant, the free carriers can scatter more than the dopant does.", "The charge's pull on the ions is included only within the supercell. In 16 tests in r²SCAN, carrying it on to 11 Å by Coulomb's law typically raised the added resistivity by about 10% (from −4 to +21%), so it's probably a little low here, unless other charges screen that pull. The rates at the lowest frequencies typically rose by half, and at most nearly threefold, while some others fell. In 56 more tests it moved the lowest resonance by over 10% in about a tenth, and at most by a factor of two.", "Spin–orbit coupling is left out.", "In r²SCAN, the added resistivity at 1e20 per cm³ changes by 3.5% without the finest mesh of wavevectors, by relaxation times, and by 14% if the second neighbours' own force constants come from the strain alone.", "The pure crystal's own force constants and scattering rates were calculated once beforehand, in 3,267 core-hours, which the runs below leave out.", "VASP prints its BRMIX warning once in a charged cell's first, rough run, since that starts from neutral atoms' density. That one is harmless."]}, "run_times": ["r²SCAN relaxation in VASP, 4 runs (79 atoms): 266 to 1,554 s each on 16 vCPUs (AMD EPYC).", "r²SCAN force constants in VASP (79 atoms): 1,325 s on 16 vCPUs (AMD EPYC).", "the change in the force constants, and the supercell's stability, 4 runs: 2 to 3 s each on 4 vCPUs (AMD EPYC, Intel Xeon).", "r²SCAN relaxation in VASP, 2 runs (159 atoms): 566 to 1,880 s each on 32 vCPUs (AMD EPYC).", "r²SCAN force constants in VASP (159 atoms): 1,944 s on 32 vCPUs (Intel Xeon).", "the T-matrix, and the Boltzmann equation in phono3py, 3 runs: 222 to 294 s each on 16 vCPUs (AMD EPYC, Intel Xeon).", "the scattering's phase shifts, for any resonances, 3 runs: 81 to 84 s each on 16 vCPUs (AMD EPYC, Intel Xeon).", "HSE06 relaxation in VASP (79 atoms): 1,099 s on 32 vCPUs (AMD EPYC).", "HSE06 force constants in VASP (79 atoms): 2,384 s on 32 vCPUs (AMD EPYC).", "PBEsol relaxation in VASP (79 atoms): 296 s on 16 vCPUs (Intel Xeon).", "PBEsol force constants in VASP (79 atoms): 437 s on 16 vCPUs (AMD EPYC)."]}